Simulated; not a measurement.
{"material": "amorphous Ti₀.₆Al₀.₄O₁.₈ on monolayer MoS₂", "family": "amorphous insulators on monolayer channels", "design": {"channel": "MoS2", "host": "Ti", "guest": "Al", "share": 0.4, "nitrogen": 0}, "what": "one periodic stack of amorphous Ti₀.₆Al₀.₄O₁.₈ and monolayer MoS₂, with two interfaces", "formula": "Al18Mo12Ti27H8O85S24", "method": "A stack is periodic, with one perfect trigonal prismatic sheet of 12 formula units between the two faces of a film of the insulator. The film was melted and quenched alone by the learned potential PET-MAD, with every mass set to 25 u, and four hydrogens on each face, which extra anions balance (two H₂O in an oxide). Restraints kept it within 21 Å, the anions apart, and each hydrogen on an anion near its face. That potential, with D3's dispersion, laid the sheet on the film and set the stack's height. Then r²SCAN+rVV10 relaxed its atoms for up to about eight steps at Γ, and r²SCAN at one other k-point lined up the sheet and the film's middle by the potentials at their atoms. The insulator's edges are medians over 6 cells of the glass alone, which PET-MAD quenched and r²SCAN relaxed. They are from PBE0 with 1/ε∞ of exact exchange, in one snapshot of PET-MAD's zero-point and 300 K vibrations. The sheet is cut from the 2H crystal, as r²SCAN+rVV10 relaxes that. Its edges are the free sheet's in HSE06, each moved as spin–orbit coupling moves r²SCAN's. The code is our DFT code, but for the crystal, the spin–orbit shifts and the glass's ε∞, which are VASP's.", "check_against_measurements": {"summary": "This method failed its check, against 20 barriers for holes by photoemission on MoS₂ and WS₂ of one or more layers. A change of insulator was 1.31 eV off (root mean square), where 0.5 was allowed and predicting no change gives 1.28. The values were 1.0 eV off, and the worst, one each of TiO₂ and ZnO, 2.5 eV. Three changes of channel on silica were 0.95 eV off, against 0.57. Six conduction edges by internal photoemission were from 0.4 eV too low to 1.4 eV too high. These figures are from before hydrogen was tethered to the anions in the melt. The channel's gap, which the barrier for electrons subtracts, is unchecked, as are the density, the permittivity and the bonds.", "properties": {}}, "caveats": ["The barriers rest on the dipoles of the film's faces, which the potential and the assumed amount of hydrogen set, and the standard errors leave that out. The potential feels no long-range field, and nothing keeps a film unpolarised. So a stack's barriers are for the film's middle, between faces whose own can differ by 2 eV. An insulator that is grown on a sheet may meet it quite differently, and its screening of the sheet's gap isn't included.", "A stack has a gap if r²SCAN gives it over 0.3 eV at its one k-point. The others are averaged in, and the mean is unsound if they are the majority.", "By our own rule, a cell is partly crystallised if its cations' strongest Bragg peak is over half a perfect crystal's. Glassy ones have 0.15 to 0.4 of it, and some lie between.", "The hybrid's gaps of these glasses can miss those of real films by about 2 eV either way. Silica's is 9.9 eV against a measured 8.9 (Afanas'ev and Stesmans, 2000).", "The quick quench leaves defects in some films, such as molecules of water, or silicon with under four anions."], "against_photoemission": "This very pair wasn't compared. In the check's TiO₂ on monolayer MoS₂, the barrier for holes is within 0.1 eV of one group's measured value. In the check's TiO₂ on multilayer MoS₂, the barrier for holes is 2.49 eV above one group's measured value. Those two groups' measurements conflict by about 2.5 eV, once the calculated change with thickness is allowed for. This design may miss by another amount.", "this_stack": {"electron_barrier_ev": 1.189, "hole_barrier_ev": 2.067, "r2scan_gap_at_one_k_point_ev": 1.935}, "mean_of_all_stacks": {"electron_barrier_ev": 0.74, "hole_barrier_ev": 2.517, "percent_with_a_gap": 100.0}, "partly_crystallised": false, "strongest_bragg_peak_of_the_cations": 0.221, "closest_pair_across_without_hydrogen": {"atoms": "S–O", "angstrom": 2.88}, "hydrogens_on_no_anion": 0, "quench_ps": 13.8, "structure_from_learned_potential": {"lattice_angstrom": [[11.0, 0.0, 0.0], [-5.5, 9.526, 0.0], [0.0, 0.0, 23.922]], "sites_fractional": [["Mo", 0.1653, 0.687, 0.0633], ["S", 0.8348, 0.3567, 0.9974], ["S", 0.8344, 0.355, 0.128], ["Mo", 0.3335, 0.0226, 0.0631], ["S", 0.9994, 0.687, 0.9981], ["S", 0.0, 0.6882, 0.1285], ["Mo", 0.1659, 0.1886, 0.0622], ["S", 0.8332, 0.8546, 0.9976], ["S", 0.8334, 0.856, 0.1276], ["Mo", 0.3328, 0.5237, 0.0617], ["S", 0.9998, 0.1889, 0.9972], ["S", 1.0, 0.1889, 0.1274], ["Mo", 0.5014, 0.8563, 0.0629], ["S", 0.1663, 0.5229, 0.9973], ["S", 0.167, 0.5216, 0.1275], ["Mo", 0.501, 0.3562, 0.0621], ["S", 0.1665, 0.0211, 0.9977], ["S", 0.1659, 0.0222, 0.1275], ["Mo", 0.6671, 0.6888, 0.0628], ["S", 0.3334, 0.356, 0.997], ["S", 0.3329, 0.3584, 0.1256], ["Mo", 0.8335, 0.022, 0.0622], ["S", 0.5014, 0.6902, 0.9975], ["S", 0.4996, 0.6881, 0.1275], ["Mo", 0.6693, 0.1893, 0.062], ["S", 0.3323, 0.8557, 0.9997], ["S", 0.3331, 0.8557, 0.1278], ["Mo", 0.834, 0.5215, 0.0633], ["S", 0.5004, 0.1881, 0.9974], ["S", 0.5035, 0.1898, 0.1265], ["Mo", 0.9993, 0.8537, 0.0627], ["S", 0.6683, 0.5229, 0.9979], ["S", 0.6664, 0.5217, 0.1279], ["Mo", 0.0005, 0.356, 0.0624], ["S", 0.6672, 0.0219, 0.9971], ["S", 0.6693, 0.0243, 0.1274], ["O", 0.2916, 0.1426, 0.3221], ["O", 0.3498, 0.2035, 0.5319], ["Ti", 0.6003, 0.0677, 0.4181], ["Al", 0.6444, 0.8118, 0.5396], ["Ti", 0.9722, 0.6405, 0.5367], ["Ti", 0.1634, 0.4903, 0.3001], ["Ti", 0.4161, 0.5899, 0.592], ["Ti", 0.8994, 0.1662, 0.3517], ["O", 0.504, 0.1171, 0.2754], ["O", 0.3896, 0.3966, 0.3477], ["O", 0.2154, 0.3662, 0.4756], ["Ti", 0.0459, 0.5673, 0.4215], ["Al", 0.5875, 0.0268, 0.6037], ["O", 0.3714, 0.8094, 0.8792], ["Ti", 0.6812, 0.2406, 0.3031], ["O", 0.3548, 0.2198, 0.2178], ["Al", 0.2038, 0.6069, 0.7918], ["O", 0.9627, 0.4043, 0.4618], ["O", 0.3295, 0.3574, 0.7539], ["Ti", 0.3257, 0.3097, 0.275], ["O", 0.6756, 0.1577, 0.48], ["O", 0.74, 0.1654, 0.7751], ["O", 0.0241, 0.356, 0.3453], ["O", 0.7338, 0.8551, 0.4755], ["O", 0.4863, 0.3777, 0.4483], ["Ti", 0.5074, 0.5905, 0.329], ["O", 0.4591, 0.1055, 0.3931], ["Ti", 0.9936, 0.6755, 0.7122], ["O", 0.9565, 0.014, 0.8232], ["Al", 0.908, 0.9855, 0.4613], ["O", 0.1388, 0.6708, 0.6631], ["Ti", 0.1361, 0.2848, 0.7328], ["O", 0.8322, 0.5852, 0.659], ["O", 0.5094, 0.6772, 0.4024], ["O", 0.597, 0.9984, 0.6761], ["Ti", 0.3528, 0.9943, 0.319], ["O", 0.9425, 0.244, 0.5409], ["O", 0.3922, 0.4229, 0.5667], ["Ti", 0.3751, 0.7334, 0.3939], ["O", 0.2581, 0.8582, 0.2656], ["O", 0.9351, 0.4984, 0.7464], ["O", 0.1597, 0.7219, 0.5568], ["Ti", 0.2059, 0.0297, 0.5079], ["O", 0.3951, 0.5968, 0.6681], ["O", 0.6957, 0.6265, 0.3607], ["O", 0.3076, 0.1855, 0.6554], ["Ti", 0.237, 0.8565, 0.6253], ["O", 0.7115, 0.9726, 0.3784], ["O", 0.1012, 0.8228, 0.8721], ["Ti", 0.3348, 0.19, 0.7346], ["O", 0.7444, 0.9173, 0.7455], ["O", 0.8464, 0.4521, 0.5544], ["O", 0.9872, 0.2513, 0.7738], ["O", 0.126, 0.5395, 0.855], ["Al", 0.5848, 0.1019, 0.733], ["O", 0.5131, 0.8757, 0.2382], ["O", 0.2218, 0.1208, 0.4271], ["O", 0.1038, 0.0939, 0.7219], ["O", 0.5975, 0.6141, 0.7473], ["O", 0.4675, 0.9561, 0.7791], ["Al", 0.7378, 0.9555, 0.6692], ["Al", 0.7549, 0.7598, 0.7367], ["Ti", 0.1625, 0.5159, 0.6556], ["O", 0.6937, 0.2068, 0.5867], ["O", 0.4914, 0.1984, 0.7458], ["O", 0.943, 0.1491, 0.4333], ["Ti", 0.8773, 0.3165, 0.7282], ["Al", 0.3545, 0.3517, 0.4956], ["O", 0.1505, 0.3225, 0.6575], ["O", 0.9223, 0.6949, 0.2771], ["O", 0.5836, 0.3723, 0.6173], ["O", 0.0952, 0.5722, 0.2576], ["Al", 0.4086, 0.2849, 0.5982], ["Al", 0.8054, 0.2844, 0.5245], ["O", 0.5086, 0.4925, 0.2588], ["O", 0.4698, 0.8786, 0.4485], ["O", 0.9165, 0.8962, 0.3993], ["O", 0.2334, 0.0186, 0.7813], ["O", 0.0187, 0.0771, 0.609], ["O", 0.2668, 0.917, 0.481], ["O", 0.1894, 0.4885, 0.737], ["O", 0.7413, 0.2158, 0.374], ["O", 0.4579, 0.7305, 0.5371], ["O", 0.929, 0.5623, 0.3613], ["O", 0.7781, 0.4036, 0.2681], ["O", 0.8672, 0.1378, 0.6751], ["Ti", 0.0904, 0.7183, 0.2999], ["Ti", 0.1151, 0.0285, 0.3681], ["Al", 0.123, 0.0288, 0.6468], ["O", 0.0327, 0.9989, 0.5064], ["O", 0.166, 0.7376, 0.7663], ["O", 0.6271, 0.6687, 0.5808], ["O", 0.9877, 0.6649, 0.4622], ["Al", 0.0407, 0.2985, 0.4761], ["Ti", 0.7879, 0.5417, 0.319], ["O", 0.2389, 0.6549, 0.4545], ["Ti", 0.4481, 0.2758, 0.3874], ["Al", 0.7773, 0.6913, 0.6176], ["O", 0.2045, 0.3671, 0.2587], ["O", 0.1814, 0.6472, 0.3578], ["Ti", 0.7445, 0.381, 0.629], ["Al", 0.6228, 0.9335, 0.3058], ["O", 0.3396, 0.9548, 0.685], ["Ti", 0.3302, 0.8062, 0.5099], ["O", 0.6943, 0.9486, 0.5898], ["O", 0.8976, 0.7357, 0.563], ["O", 0.3619, 0.6195, 0.315], ["O", 0.1537, 0.8848, 0.3528], ["Al", 0.4229, 0.5638, 0.7411], ["Ti", 0.9823, 0.2138, 0.6158], ["Al", 0.0477, 0.959, 0.7807], ["O", 0.7085, 0.2769, 0.6927], ["O", 0.6126, 0.3551, 0.3459], ["O", 0.0762, 0.8551, 0.6718], ["Ti", 0.7204, 0.8002, 0.3891], ["O", 0.0174, 0.1043, 0.3293], ["O", 0.9214, 0.7805, 0.7592], ["O", 0.3952, 0.6759, 0.7899], ["O", 0.2257, 0.5329, 0.5858], ["O", 0.758, 0.1094, 0.2868], ["O", 0.4597, 0.899, 0.3433], ["O", 0.6476, 0.786, 0.3089], ["O", 0.7843, 0.8165, 0.6648], ["O", 0.4121, 0.9247, 0.5791], ["O", 0.9645, 0.3915, 0.6508], ["Al", 0.4917, 0.8436, 0.8252], ["Ti", 0.8121, 0.0425, 0.8039], ["Al", 0.2993, 0.9101, 0.7563], ["O", 0.193, 0.9766, 0.5861], ["O", 0.667, 0.9352, 0.8483], ["H", 0.4158, 0.8578, 0.2421], ["H", 0.5105, 0.8021, 0.2151], ["H", 0.5415, 0.5231, 0.2213], ["H", 0.4098, 0.1755, 0.2279], ["H", 0.0508, 0.723, 0.8647], ["H", 0.1969, 0.8408, 0.8756], ["H", 0.1892, 0.5908, 0.8851], ["H", 0.4086, 0.8672, 0.9118]]}, "structure_after_r2scan": {"lattice_angstrom": [[11.0, 0.0, 0.0], [-5.5, 9.526, 0.0], [0.0, 0.0, 23.922]], "sites_fractional": [["Mo", 0.1911, 0.7278, 0.059], ["S", 0.8589, 0.3954, 0.9931], ["S", 0.8586, 0.3943, 0.124], ["Mo", 0.3581, 0.0628, 0.0587], ["S", 0.0247, 0.7269, 0.9934], ["S", 0.0248, 0.7282, 0.1242], ["Mo", 0.1911, 0.228, 0.0582], ["S", 0.8582, 0.8946, 0.9926], ["S", 0.8587, 0.8951, 0.1236], ["Mo", 0.3579, 0.5618, 0.0579], ["S", 0.0248, 0.2284, 0.9929], ["S", 0.0247, 0.2277, 0.1238], ["Mo", 0.526, 0.896, 0.0586], ["S", 0.1912, 0.5621, 0.9932], ["S", 0.1919, 0.5611, 0.1239], ["Mo", 0.5249, 0.3952, 0.0582], ["S", 0.1915, 0.0615, 0.9928], ["S", 0.1894, 0.0602, 0.1232], ["Mo", 0.6923, 0.7285, 0.0583], ["S", 0.358, 0.3949, 0.9927], ["S", 0.3578, 0.3959, 0.1229], ["Mo", 0.8584, 0.0615, 0.0581], ["S", 0.5256, 0.7293, 0.993], ["S", 0.5251, 0.7278, 0.1233], ["Mo", 0.6924, 0.2284, 0.058], ["S", 0.3584, 0.8959, 0.9947], ["S", 0.3585, 0.8959, 0.124], ["Mo", 0.8583, 0.561, 0.0589], ["S", 0.5249, 0.2285, 0.993], ["S", 0.5271, 0.2293, 0.123], ["Mo", 0.0246, 0.8943, 0.058], ["S", 0.6924, 0.5618, 0.9933], ["S", 0.691, 0.5613, 0.124], ["Mo", 0.025, 0.3948, 0.0585], ["S", 0.6918, 0.0616, 0.9928], ["S", 0.6929, 0.0626, 0.1237], ["O", 0.2893, 0.1358, 0.3224], ["O", 0.3467, 0.1928, 0.5338], ["Ti", 0.5987, 0.06, 0.4195], ["Al", 0.6402, 0.8006, 0.541], ["Ti", 0.9684, 0.6294, 0.5374], ["Ti", 0.1598, 0.4831, 0.3024], ["Ti", 0.4113, 0.5791, 0.594], ["Ti", 0.8958, 0.1603, 0.3539], ["O", 0.4992, 0.1094, 0.2749], ["O", 0.386, 0.3877, 0.3492], ["O", 0.2121, 0.3552, 0.477], ["Ti", 0.0403, 0.5564, 0.4221], ["Al", 0.5824, 0.0154, 0.6044], ["O", 0.3334, 0.7973, 0.8693], ["Ti", 0.6751, 0.2316, 0.3046], ["O", 0.3554, 0.2204, 0.2172], ["Al", 0.1981, 0.5944, 0.795], ["O", 0.9599, 0.3963, 0.4651], ["O", 0.3241, 0.3461, 0.7555], ["Ti", 0.3235, 0.3047, 0.2756], ["O", 0.6733, 0.1485, 0.482], ["O", 0.7332, 0.1513, 0.777], ["O", 0.0226, 0.352, 0.3489], ["O", 0.7308, 0.8462, 0.4771], ["O", 0.4814, 0.3668, 0.4497], ["Ti", 0.5049, 0.5816, 0.3328], ["O", 0.4569, 0.0962, 0.3933], ["Ti", 0.9865, 0.663, 0.7139], ["O", 0.944, 0.9989, 0.8246], ["Al", 0.9041, 0.9788, 0.4628], ["O", 0.1305, 0.6573, 0.664], ["Ti", 0.1286, 0.2696, 0.7347], ["O", 0.8276, 0.5743, 0.6596], ["O", 0.5068, 0.6708, 0.4047], ["O", 0.5914, 0.9865, 0.6765], ["Ti", 0.3504, 0.987, 0.3189], ["O", 0.9399, 0.2342, 0.5431], ["O", 0.388, 0.4116, 0.5688], ["Ti", 0.3701, 0.7249, 0.3947], ["O", 0.2557, 0.8508, 0.2657], ["O", 0.9247, 0.4866, 0.7476], ["O", 0.1555, 0.7098, 0.5577], ["Ti", 0.2012, 0.0189, 0.5103], ["O", 0.3913, 0.5851, 0.6702], ["O", 0.6915, 0.6175, 0.3637], ["O", 0.3015, 0.1736, 0.6575], ["Ti", 0.2282, 0.8425, 0.6261], ["O", 0.7076, 0.9652, 0.3802], ["O", 0.0631, 0.8399, 0.8566], ["Ti", 0.3305, 0.1784, 0.7367], ["O", 0.7325, 0.9024, 0.7473], ["O", 0.8419, 0.442, 0.5564], ["O", 0.9805, 0.239, 0.7753], ["O", 0.1044, 0.502, 0.8521], ["Al", 0.5804, 0.0895, 0.7334], ["O", 0.5167, 0.8706, 0.239], ["O", 0.2238, 0.1148, 0.4274], ["O", 0.1001, 0.0822, 0.7259], ["O", 0.592, 0.5998, 0.7488], ["O", 0.4628, 0.9419, 0.7775], ["Al", 0.7314, 0.9433, 0.6708], ["Al", 0.7477, 0.7479, 0.738], ["Ti", 0.1578, 0.5037, 0.6579], ["O", 0.6923, 0.1962, 0.5886], ["O", 0.4871, 0.1856, 0.7465], ["O", 0.9377, 0.1421, 0.4351], ["Ti", 0.8727, 0.3044, 0.731], ["Al", 0.3506, 0.3405, 0.4977], ["O", 0.1451, 0.3104, 0.6591], ["O", 0.9177, 0.6853, 0.2798], ["O", 0.5781, 0.3582, 0.6197], ["O", 0.0909, 0.5641, 0.2593], ["Al", 0.4038, 0.2732, 0.6005], ["Al", 0.8034, 0.2753, 0.5265], ["O", 0.5066, 0.4879, 0.2613], ["O", 0.4646, 0.8704, 0.4495], ["O", 0.9139, 0.8907, 0.4007], ["O", 0.2315, 0.0059, 0.7821], ["O", 0.0109, 0.0631, 0.6125], ["O", 0.2596, 0.9055, 0.4822], ["O", 0.1829, 0.4773, 0.7385], ["O", 0.7382, 0.21, 0.376], ["O", 0.4536, 0.7198, 0.5387], ["O", 0.9166, 0.5431, 0.3642], ["O", 0.7746, 0.3938, 0.2694], ["O", 0.8609, 0.1253, 0.6779], ["Ti", 0.089, 0.7119, 0.3], ["Ti", 0.114, 0.0236, 0.3688], ["Al", 0.1177, 0.0176, 0.6501], ["O", 0.0312, 0.9976, 0.5076], ["O", 0.1597, 0.7246, 0.7681], ["O", 0.6243, 0.6576, 0.5817], ["O", 0.9866, 0.6575, 0.4627], ["Al", 0.0378, 0.2901, 0.4786], ["Ti", 0.7827, 0.5308, 0.3204], ["O", 0.2364, 0.6442, 0.4547], ["Ti", 0.4401, 0.2641, 0.3887], ["Al", 0.7755, 0.6824, 0.6184], ["O", 0.2018, 0.362, 0.2607], ["O", 0.1751, 0.644, 0.3585], ["Ti", 0.741, 0.37, 0.6309], ["Al", 0.6201, 0.9244, 0.3073], ["O", 0.3342, 0.9414, 0.6848], ["Ti", 0.3267, 0.7962, 0.5109], ["O", 0.6902, 0.9379, 0.5909], ["O", 0.8974, 0.7279, 0.5641], ["O", 0.3563, 0.6099, 0.32], ["O", 0.151, 0.8794, 0.3529], ["Al", 0.417, 0.5498, 0.7434], ["Ti", 0.9752, 0.2007, 0.6184], ["Al", 0.043, 0.9389, 0.7894], ["O", 0.7048, 0.2639, 0.6944], ["O", 0.6057, 0.345, 0.3462], ["O", 0.0717, 0.8435, 0.6734], ["Ti", 0.7178, 0.7918, 0.3909], ["O", 0.0159, 0.101, 0.3314], ["O", 0.9132, 0.7663, 0.76], ["O", 0.3887, 0.6605, 0.7925], ["O", 0.2222, 0.523, 0.5878], ["O", 0.7548, 0.1016, 0.2896], ["O", 0.4565, 0.8903, 0.3433], ["O", 0.6453, 0.7772, 0.3114], ["O", 0.779, 0.8051, 0.6663], ["O", 0.4074, 0.9154, 0.5792], ["O", 0.9594, 0.3794, 0.6531], ["Al", 0.4779, 0.8305, 0.8266], ["Ti", 0.7988, 0.0257, 0.8069], ["Al", 0.2946, 0.8963, 0.7557], ["O", 0.1866, 0.9657, 0.5879], ["O", 0.6516, 0.9175, 0.8511], ["H", 0.4193, 0.8525, 0.2403], ["H", 0.5227, 0.8091, 0.2113], ["H", 0.54, 0.5185, 0.2237], ["H", 0.4124, 0.1774, 0.2257], ["H", 0.9863, 0.7448, 0.8611], ["H", 0.1479, 0.8322, 0.8579], ["H", 0.1457, 0.5414, 0.8876], ["H", 0.3435, 0.8231, 0.9082]]}, "definitions": "The barrier for holes is the channel's valence edge less the insulator's, and that for electrons is the insulator's conduction edge less the channel's. By our own rule, the glass's valence edge passes over one filled level for every 20 anions, which in oxides usually puts it 0.2 to 0.7 eV under the highest, and with nitrogen can put it further. Its conduction edge passes over up to as many empty levels that are spread over fewer than ten atoms.", "run_times": ["r²SCAN and HSE06 on the channel in our DFT code, 2 runs (3 to 12 atoms): 8 to 30 s each on 16 vCPUs (AMD EPYC, Intel Xeon).", "melt, quench and vibrations of the glass with PET-MAD, 6 runs (112 atoms): 2,667 to 2,996 s each on 4 vCPUs (AMD EPYC).", "r²SCAN relaxation of the glass in our DFT code, 6 runs (112 atoms): 187 to 575 s each on 16 vCPUs (AMD EPYC, Intel Xeon).", "levels of the glass in our DFT code, once with HSE06 and twice with dielectric-dependent PBE0, 6 runs (112 atoms): 313 to 1,207 s each on 16 vCPUs (AMD EPYC, Intel Xeon).", "melt and quench of the film with PET-MAD, 16 runs (138 atoms): 1,746 to 2,521 s each on 4 vCPUs (AMD EPYC).", "relaxation of the sheet on the film with PET-MAD and D3, 16 runs (174 atoms): 382 to 803 s each on 4 vCPUs (AMD EPYC).", "r²SCAN+rVV10 relaxation of the stack in our DFT code, 16 runs (174 atoms): 87 to 188 s each on 16 vCPUs (AMD EPYC, Intel Xeon)."]}